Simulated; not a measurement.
{"material": "amorphous SiO₂/largely crystalline HfO₂ with an oxide layer of 75% Li and 25% Ga", "family": "dipole layers between amorphous silica and largely crystalline hafnia", "design": {"dopant": "Li", "codopant": "Ga", "share": 25}, "added_cations_1e14_per_cm2": {"Ga": 1.81, "Li": 5.44}, "method": "Learned potentials made this structure. NEP89 quenched the two films, and PET-MAD relaxed them, and then, with every mass set to 25 u, melted the middle of the stack at 5000 K, held it at 3200 K for 4.5 ps, cooled it to 1400 K in 9 ps and then to 100 K, and relaxed it. r²SCAN at 500 eV (PAW, Γ point, dipole correction) then relaxed it for up to 12 steps, towards 0.12 eV/Å. Atoms tagged 0 stayed where the potentials put them, and those tagged 2 moved as one body. The undoped stacks' and crystalline oxides' values were calculated beforehand in the DFT code, with the same PAW files. A threshold shift is the vacuum step of a blank, which is the same stack with a layer of HfO₂, less this stack's.", "check_against_measurements": "This method missed its check: for six elements, differences between mean shifts were 0.32 V off, where 0.25 was allowed and predicting no change gives 0.44. That supports a large change's direction, and not its size. The other quantities are unchecked. No measured shift was compared for Ga. No measured shift was compared for Li.", "limits": "There is no silicon channel, gate metal or fixed charge, and the layer was put at the interface by hand. The potentials have no explicit long-range electrostatics. PET-MAD's energies favour large dipoles more than r²SCAN's do, so it probably exaggerates differences between layers. The slab's free faces can set its gap. The melt's height is fixed by an assumed volume for each oxide, which the added thickness mostly repeats.", "note": "This is one small glass. Its step scatters from glass to glass by 0.6 to 1.2 V, depending on the layer, so only the mean of many is a prediction. A state's shares are as the DFT code divides it among the atoms, and another division would give other shares.", "zero_of_the_shifts": "The blank only adds HfO₂ to HfO₂, which should shift nothing, yet its vacuum step lies 0.26 ± 0.05 V from that of the stack with no layer, for an unknown cause. So the zero of these shifts is unsure by about that much, and those from the blank were mostly more negative than the measured ones.", "threshold_shift_of_all_cells_V": {"mean": -0.715, "standard_error": 0.075, "cells": 126, "mean_from_the_stack_with_no_layer": -0.449}, "r2SCAN": {"vacuum_step_hafnia_less_silica_eV": -0.83, "slab_gap_eV": 4.251, "highest_filled_state_shares": {"Si": 0.05, "O": 0.93, "Hf": 0.0, "Li": 0.01, "Ga": 0.0}, "lowest_empty_state_shares": {"Si": 0.02, "O": 0.48, "Hf": 0.4, "Li": 0.02, "Ga": 0.08}, "threshold_shift_V": -0.649, "largest_force_left_eV_per_angstrom": 0.085, "dopants": {"Ga": {"effective_coordination_number": 4.27, "oxygen_bond_angstrom": 1.892, "share_of_its_oxygens_on_Si": 0.0, "share_of_its_oxygens_on_Hf": 1.0}, "Li": {"effective_coordination_number": 2.78, "oxygen_bond_angstrom": 1.921, "share_of_its_oxygens_on_Si": 0.5, "share_of_its_oxygens_on_Hf": 0.81}}, "Si_O_Si_bridges": 45, "oxygens_on_one_Si": 6, "O_O_bonds": 0}, "structure_from_the_learned_potentials": {"cell_angstrom": [10.5, 10.5, 28.0], "elements": "Si O Si O O O O O O Si O O Si O O O Si O O O Si O O O Si O O O O O Si O Si Si Si Si Si Si O O O O O Si Si O O O Si O O Si O Si Si O O Si O Si O O O O Si O O O O O Si O O Hf O O O O O O O O Hf Hf O Hf O O Hf O O O O O O O O O Hf Hf Hf Hf Hf Hf Hf O Hf O O O O O Hf Hf Hf Hf O O O Hf O O O Hf O O O Hf O O O O O Hf Hf O O O O Hf O Hf O O Li Ga O Ga O O O Li Li Li O Li Li O", "tags": "00101001100001000111111100000101000011100011011011010110011001000110111021122122111211212121211222121211122111121121221122221122221212211212122111111111111111", "positions_angstrom": [[4.132, 8.754, 6.06], [2.688, 8.373, 5.358], [0.8, 0.052, 11.61], [7.721, 10.191, 6.421], [8.024, 7.938, 12.9], [3.812, 10.216, 6.668], [1.936, 1.716, 6.178], [3.665, 2.878, 10.302], [4.22, 8.996, 12.426], [5.612, 3.394, 6.772], [0.353, 2.418, 8.268], [10.269, 0.332, 6.774], [8.254, 7.881, 8.596], [9.271, 2.87, 10.468], [8.756, 3.938, 8.03], [3.432, 5.638, 8.478], [9.342, 2.672, 8.862], [1.621, 0.15, 12.975], [9.946, 6.621, 11.825], [6.188, 2.43, 10.681], [3.694, 7.576, 11.863], [5.336, 4.902, 10.442], [7.771, 2.052, 12.655], [1.232, 6.541, 10.016], [0.407, 1.832, 6.73], [3.043, 1.366, 8.448], [9.001, 9.326, 8.578], [4.945, 4.82, 6.349], [0.233, 7.231, 5.68], [1.583, 0.999, 10.555], [9.237, 6.753, 6.118], [3.517, 7.603, 10.22], [8.638, 3.799, 6.404], [2.546, 6.866, 9.103], [3.883, 5.871, 6.923], [1.753, 7.31, 6.206], [0.833, 7.381, 11.34], [6.206, 2.323, 12.3], [4.093, 0.264, 10.583], [9.83, 2.774, 5.903], [2.514, 5.866, 6.028], [5.71, 3.415, 8.376], [0.023, 1.182, 14.85], [1.437, 0.375, 14.591], [7.04, 8.724, 6.202], [6.128, 3.468, 17.017], [2.11, 7.277, 12.399], [8.46, 1.379, 8.384], [5.163, 3.397, 9.881], [9.779, 0.645, 11.802], [4.424, 7.41, 6.948], [8.286, 6.985, 11.662], [5.634, 8.903, 5.398], [5.772, 5.23, 11.956], [9.256, 2.204, 11.972], [9.16, 6.843, 7.741], [8.917, 5.226, 5.69], [3.082, 1.368, 10.031], [8.073, 7.414, 10.124], [3.354, 1.25, 6.879], [6.888, 8.104, 7.724], [0.575, 8.983, 11.15], [7.098, 3.296, 6.107], [4.581, 2.198, 6.368], [8.854, 0.055, 7.534], [2.538, 1.397, 15.242], [5.235, 1.108, 12.806], [1.863, 7.658, 7.825], [7.364, 5.657, 11.953], [4.722, 6.403, 12.407], [5.106, 10.252, 11.758], [8.114, 7.74, 5.455], [9.317, 1.578, 22.588], [7.068, 1.667, 17.351], [8.25, 4.89, 19.006], [6.508, 1.575, 22.638], [9.318, 5.08, 22.585], [8.186, 8.559, 18.806], [1.578, 3.326, 20.826], [4.073, 8.576, 22.589], [3.14, 10.302, 17.164], [0.267, 5.067, 18.609], [1.708, 8.622, 17.213], [0.112, 10.325, 22.214], [5.8, 0.136, 16.831], [4.487, 3.497, 18.477], [4.068, 1.583, 22.584], [3.006, 5.105, 18.939], [7.945, 1.577, 21.115], [3.048, 1.63, 18.99], [4.109, 6.826, 20.629], [0.602, 10.392, 17.118], [9.324, 8.578, 22.588], [0.649, 3.197, 16.996], [5.472, 8.557, 18.354], [4.065, 5.08, 22.589], [6.507, 5.076, 22.639], [4.103, 3.333, 20.629], [10.138, 3.462, 15.076], [5.362, 6.827, 22.214], [8.378, 7.125, 14.891], [2.696, 5.078, 21.113], [9.718, 3.266, 18.527], [9.601, 6.79, 18.419], [4.231, 6.938, 18.534], [6.828, 3.327, 20.825], [0.115, 6.827, 22.21], [8.234, 1.627, 18.992], [8.68, 3.018, 16.709], [8.339, 10.462, 16.986], [0.219, 8.529, 18.696], [9.354, 3.326, 20.631], [1.738, 5.134, 17.114], [1.851, 1.545, 17.387], [7.945, 5.077, 21.114], [4.506, 10.407, 18.547], [9.357, 10.325, 20.63], [1.258, 5.077, 22.636], [10.111, 3.136, 12.96], [9.658, 10.303, 18.555], [1.258, 1.576, 22.642], [6.514, 8.578, 22.64], [6.831, 10.326, 20.822], [5.357, 3.327, 22.212], [6.873, 8.113, 15.688], [9.778, 8.346, 15.025], [6.833, 6.828, 20.828], [5.365, 10.325, 22.213], [1.581, 10.327, 20.826], [4.108, 10.324, 20.631], [5.525, 5.397, 18.404], [9.358, 6.828, 20.628], [3.202, 3.394, 16.975], [2.7, 8.578, 21.114], [2.694, 1.577, 21.115], [0.301, 1.569, 18.876], [0.582, 6.854, 16.898], [1.584, 6.829, 20.82], [1.348, 4.545, 15.129], [0.108, 3.326, 22.215], [3.078, 6.862, 16.907], [7.949, 8.577, 21.116], [1.264, 8.575, 22.637], [2.922, 8.558, 18.988], [9.754, 4.949, 12.781], [7.122, 4.976, 17.528], [6.541, 9.85, 11.323], [6.985, 9.009, 17.242], [1.783, 9.35, 15.152], [8.279, 6.277, 16.898], [9.13, 5.144, 14.544], [8.052, 9.788, 12.222], [2.866, 3.251, 15.057], [0.988, 7.87, 14.387], [5.709, 3.826, 12.833], [9.596, 10.152, 15.589], [4.133, 0.098, 15.545], [5.551, 1.706, 18.769]]}, "structure_after_r2SCAN": {"cell_angstrom": [10.5, 10.5, 28.0], "elements": "Si O Si O O O O O O Si O O Si O O O Si O O O Si O O O Si O O O O O Si O Si Si Si Si Si Si O O O O O Si Si O O O Si O O Si O Si Si O O Si O Si O O O O Si O O O O O Si O O Hf O O O O O O O O Hf Hf O Hf O O Hf O O O O O O O O O Hf Hf Hf Hf Hf Hf Hf O Hf O O O O O Hf Hf Hf Hf O O O Hf O O O Hf O O O Hf O O O O O Hf Hf O O O O Hf O Hf O O Li Ga O Ga O O O Li Li Li O Li Li O", "tags": "00101001100001000111111100000101000011100011011011010110011001000110111021122122111211212121211222121211122111121121221122221122221212211212122111111111111111", "positions_angstrom": [[4.132, 8.754, 6.06], [2.688, 8.373, 5.358], [0.912, 0.115, 11.626], [7.721, 10.191, 6.421], [8.115, 8.055, 12.852], [3.812, 10.216, 6.668], [1.936, 1.716, 6.178], [3.711, 2.924, 10.296], [4.353, 9.001, 12.355], [5.612, 3.394, 6.772], [0.353, 2.418, 8.268], [10.269, 0.332, 6.774], [8.254, 7.881, 8.596], [9.299, 2.873, 10.464], [8.756, 3.938, 8.03], [3.432, 5.638, 8.478], [9.342, 2.672, 8.862], [1.873, 0.246, 12.889], [9.989, 6.699, 11.802], [6.248, 2.449, 10.679], [3.767, 7.597, 11.825], [5.447, 4.922, 10.439], [7.871, 2.109, 12.661], [1.256, 6.574, 10.044], [0.407, 1.832, 6.73], [3.043, 1.366, 8.448], [9.001, 9.326, 8.578], [4.945, 4.82, 6.349], [0.233, 7.231, 5.68], [1.608, 1.072, 10.52], [9.237, 6.753, 6.118], [3.559, 7.607, 10.185], [8.638, 3.799, 6.404], [2.546, 6.866, 9.103], [3.883, 5.871, 6.923], [1.753, 7.31, 6.206], [0.893, 7.45, 11.364], [6.303, 2.343, 12.292], [4.137, 0.328, 10.593], [9.83, 2.774, 5.903], [2.514, 5.866, 6.028], [5.71, 3.415, 8.376], [0.511, 1.427, 14.789], [1.887, 0.565, 14.499], [7.04, 8.724, 6.202], [6.729, 3.74, 16.903], [2.194, 7.334, 12.393], [8.46, 1.379, 8.384], [5.218, 3.422, 9.893], [9.896, 0.697, 11.886], [4.424, 7.41, 6.948], [8.334, 7.052, 11.654], [5.634, 8.903, 5.398], [5.85, 5.26, 11.962], [9.363, 2.256, 11.987], [9.16, 6.843, 7.741], [8.917, 5.226, 5.69], [3.118, 1.416, 10.028], [8.064, 7.402, 10.111], [3.354, 1.25, 6.879], [6.888, 8.104, 7.724], [0.67, 9.053, 11.157], [7.098, 3.296, 6.107], [4.581, 2.198, 6.368], [8.854, 0.055, 7.534], [3.029, 1.599, 15.056], [5.366, 1.103, 12.808], [1.863, 7.658, 7.825], [7.431, 5.718, 12.0], [4.766, 6.406, 12.384], [5.2, 10.284, 11.705], [8.114, 7.74, 5.455], [9.963, 1.845, 22.454], [7.652, 1.927, 17.24], [8.871, 5.148, 18.875], [7.154, 1.842, 22.504], [9.964, 5.347, 22.452], [8.812, 8.813, 18.69], [2.224, 3.593, 20.692], [4.72, 8.843, 22.455], [3.734, 10.572, 17.003], [0.882, 5.352, 18.444], [2.317, 8.884, 17.095], [0.758, 10.592, 22.081], [6.38, 0.407, 16.697], [5.072, 3.761, 18.322], [4.714, 1.85, 22.45], [3.619, 5.359, 18.789], [8.592, 1.844, 20.981], [3.666, 1.905, 18.838], [4.756, 7.092, 20.495], [1.187, 10.655, 16.994], [9.97, 8.845, 22.455], [1.238, 3.456, 16.877], [6.082, 8.831, 18.266], [4.712, 5.347, 22.456], [7.153, 5.343, 22.505], [4.749, 3.6, 20.495], [10.634, 3.674, 14.978], [6.008, 7.094, 22.081], [8.811, 7.324, 14.783], [3.343, 5.345, 20.979], [10.331, 3.527, 18.407], [10.213, 7.065, 18.28], [4.84, 7.204, 18.404], [7.474, 3.594, 20.692], [0.761, 7.094, 22.076], [8.86, 1.892, 18.856], [9.27, 3.262, 16.589], [8.91, 10.697, 16.878], [0.842, 8.786, 18.566], [10.0, 3.592, 20.498], [2.321, 5.406, 16.945], [2.431, 1.809, 17.253], [8.591, 5.344, 20.981], [5.096, 10.677, 18.4], [10.003, 10.592, 20.497], [1.905, 5.344, 22.502], [10.239, 3.234, 12.901], [10.266, 10.567, 18.423], [1.904, 1.843, 22.508], [7.161, 8.845, 22.506], [7.478, 10.593, 20.689], [6.004, 3.594, 22.079], [7.351, 8.315, 15.645], [10.179, 8.585, 14.75], [7.479, 7.095, 20.694], [6.011, 10.592, 22.079], [2.228, 10.594, 20.693], [4.754, 10.59, 20.498], [6.126, 5.674, 18.272], [10.004, 7.095, 20.495], [3.798, 3.638, 16.8], [3.347, 8.845, 20.981], [3.34, 1.844, 20.982], [0.927, 1.832, 18.753], [1.155, 7.144, 16.694], [2.23, 7.096, 20.687], [1.858, 4.77, 14.983], [0.754, 3.592, 22.081], [3.667, 7.121, 16.784], [8.596, 8.844, 20.982], [1.911, 8.842, 22.504], [3.552, 8.841, 18.853], [9.81, 5.005, 12.666], [7.721, 5.245, 17.421], [6.63, 9.924, 11.222], [7.569, 9.266, 17.147], [2.253, 9.543, 15.058], [8.872, 6.547, 16.792], [9.565, 5.335, 14.469], [8.118, 9.868, 12.199], [3.377, 3.48, 14.892], [1.412, 7.976, 14.431], [5.783, 3.842, 12.828], [10.068, 10.352, 15.431], [4.682, 0.412, 15.381], [6.163, 1.97, 18.648]]}, "run_times": ["melt and quench of 2 cells with the learned potential PET-MAD, 64 runs (158 atoms): 2,067 to 6,569 s each on 4 vCPUs (AMD EPYC, Intel Xeon).", "r²SCAN relaxation, 126 runs (158 atoms): 96 to 869 s each on 16 vCPUs (AMD EPYC, Intel Xeon).", "HSE06 single point, 4 runs (158 atoms): 362 to 880 s each on 16 vCPUs (AMD EPYC, Intel Xeon)."]}